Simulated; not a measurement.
{"formula": "Tl3Cd2SnF9", "space_group": "P-3m1", "property": "band gap", "method": {"name": "HSE06, without phonons or spin–orbit coupling, but for the values that name the coupling", "program": "dft", "known_error": "In our tests on ten halides of Tl or Pb, HSE06 without spin–orbit coupling missed the measured gap by 0.3 eV on average, either way."}, "notes": ["HSE06's band edges were sought on its k-mesh, at points where the ground state's bands lie at or near their edges, and where its own levels pointed to a narrower gap. So a place that symmetry doesn't fix is usually taken from those bands, and is only rough.", "The change that spin–orbit coupling makes to the gap is from HSE06 made self-consistent with it.", "In our tests on five halides of Tl or Pb, HSE06's gap with the coupling was 0.4 to 1.0 eV narrower than the measured one.", "Coordinates of k are in the reciprocal axes of the conventional cell."], "values": {"band_gap_eV": 3.18, "gap_type": "direct", "valence_top_at": "near k = (0.31, 0.31, 0.5)", "conduction_bottom_at": "near k = (0.31, 0.31, 0.5)", "least_direct_gap_eV": 3.18, "band_gap_with_spin_orbit_eV": 2.99, "least_direct_gap_with_spin_orbit_eV": 2.99}, "structure": {"cell": {"a": 6.276, "c": 8.029}, "sites": [["Tl", "1a", 0, 0, 0], ["Tl", "2d", "1/3", "2/3", 0.2825], ["Cd", "2d", "1/3", "2/3", 0.8343], ["Sn", "1b", 0, 0, 0.5], ["F", "3e", 0.5, 0, 0], ["F", "6i", 0.1627, 0.8373, 0.6904]], "relaxed_in": "r²SCAN", "starting_structure": "a calculated one from the Alexandria database"}, "ground_state": {"method": "r²SCAN", "program": "dft", "energy_above_hull_meV_per_atom": 62, "band_gap_eV": 2.41, "band_gap_with_spin_orbit_eV": 2.21, "magnetic_order": "none"}, "run_times": {"this_property": ["HSE06 single point with band energies, 2 runs (15 atoms): 7 s (18 k-points, bands at 1 k-point) and 26 s (36 k-points, bands at 3 k-points) on 16 vCPUs (Intel Xeon).", "HSE06+SOC single point with band energies (15 atoms, 18 k-points, bands at 1 k-point): 53 s on 32 vCPUs (Intel Xeon).", "Together these used 37 vCPU-minutes."]}}